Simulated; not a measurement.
{"defect": "a vacancy of Si", "passivant": "3 H", "place": "2.2 Å into the Si₀.₅Ge₀.₅ from interface 1, strained Si₀.₅Ge₀.₅(001) under SiO₂", "stack": "SiO₂ on strained Si₀.₅Ge₀.₅(001)", "series": ["H at one Si vacancy (at Si96, a vacancy of Si) in a stack of SiO₂ on strained Si₀.₅Ge₀.₅(001), by the number of passivating atoms"], "model": "The clean cell has 208 atoms and is 10.9 × 10.9 Å in the plane. It repeats 18 Å of Si₀.₅Ge₀.₅ and 12 Å of amorphous SiO₂, with no vacuum. In the plane the Si₀.₅Ge₀.₅ has r²SCAN's lattice constant of Si (a = 5.444 Å). The alloy is ordered, but its atoms that bond to the film's anions are all Si, and so are those that bear H. Its band edges are those of a 16-atom cell, which in r²SCAN lay within 0.06 eV (about 10% of the gap) of the mean of six random 64-atom ones. The film is one small, fully bonded network of about 2.2 g/cm³, which stands in for the glass. The channel's atoms with one, two and three bonds to O number 2, 5 and 2 at interface 1, and 2, 5 and 0 at interface 2. The cell has the bonds of a model of SiO₂ on Si(001). That is one of 48 networks that were annealed by switching bonds under a model of springs, with six H atoms on chosen sorts of site. The learned potential PET-MAD relaxed the lowest, and r²SCAN chose among eight for a low energy, a clean gap, a small field in the channel and a usual density. The cell was aged until 47 anneals and pushes with PET-MAD proposed nothing that r²SCAN put 0.01 eV lower. r²SCAN then relaxed its atoms and its period. A real interface has many local structures, and this is only one. The disorder of so small a cell leaves a built-in field of about 0.5 V/nm in the film, in HSE06, which shifts its levels with depth.", "method": "Plane-wave PAW DFT in our DFT code, with waves that fade out about a cutoff of 510 eV and end at 561, the one k-point (¼, ¼, ¼) and 0.01 eV of Gaussian smearing. The meta-GGA r²SCAN and the screened hybrid HSE06 each relaxed all the atoms, at a fixed lattice. The learned potential PET-MAD, which knows no charge, relaxed 72 starts of the bare defect and 64 with the passivant, and proposed their forms. Rough neutral single points, and then the relaxed states' orbitals, suggested which charges could be stable with the Fermi level between about -0.3 and 1.1 eV on HSE06's scale below. No charge past ±4 was tried, nor past ±2 in a cell that differs from the clean one only by an O atom or an added H. r²SCAN relaxed the likeliest forms, and any that were built by rule, with the charge +2, +1, 0, −1, −2, −3 or −4 when bare and +1, 0 or −1 with the passivant. In each charge that the bare defect or the passivated one held, it also relaxed any new form among the lowest two that another learned potential found from those forms and 32 or more distortions. For the bare and the passivated defect that search had two rounds, whose starts and forms are counted together, repeats included. The second had more and other distortions, and handed up to twice as many forms to r²SCAN. HSE06 relaxed the lowest of them, and further starts. Each charge's lowest state was then solved again with a free spin and a search for lower electronic states. A charge counts only if it stays at the defect, and its periodic images are removed by this study's own solution of Komsa and Pasquarello's model for layered dielectrics. The single points are only of the charges that HSE06 holds. So small a cell can't show a shallow level. A layer's band edges are calculated apart, in the same functional on a k-mesh, and lined up by the potential at its inner atoms. They are the bulk material's, and lack a thin layer's confinement, though a monolayer's are those of the lone sheet. A crystal's have r²SCAN's shift from spin–orbit coupling, which nothing else has, and a glass's lie in the tails of its bands. No energy has vibrations or temperature.", "known_errors": "Against 10 measured activation energies of H₂'s reaction with dangling bonds and of the H's loss, with zero-point terms, HSE06 was 0.35 eV off on average (16% of their size). That missed our marks, but beat predicting no change between like cases. The others' mean misses were: HISS 0.36 eV (17%), r²SCAN 0.39 eV (18%). At the Si and Ge of a channel, its barriers counted from H₂ in the gas were on average 0.33 eV too low (21%), and its energies to free an H atom 0.48 eV too high (18%). Some of the measured barriers count from H₂ dissolved in the oxide, which could move that first error by 0.1 eV (6%) either way. Those are all in Si, SiGe, SiC or SiO₂, and no other material's, passivant's or step's energy was checked. r²SCAN's anharmonic X–H stretches were on average 2.6% from 12 measured ones, some of them on free surfaces. That failed our check, as it did no better between like cases than predicting no change. Against 10 measured levels of dangling bonds at Si and SiC under SiO₂, HSE06 was 0.58 eV off on average (28% of the gap). That failed our check, as it did no better between like cases than predicting no change. On Si its +1/0 levels were on average 0.31 eV too low (28%), and its 0/−1 levels 0.13 eV too high (12%). On SiC those of a C adatom over a second-layer C, which may not be the measured centre, were 2.01 eV too high (62%). Against 46 measured levels of main-group defects in bulk crystals, placed in the middle of such stacks' channels, HSE06 gave a value for 43, and was 0.13 eV off on average (7% of the gap). That missed our marks, but beat predicting no change between like cases. Against 24 measured levels of transition metals placed likewise, HSE06 was 0.18 eV off on average (13% of the gap). That passed our check. Against 9 measured levels in insulators, which are less surely assigned, HSE06 gave a value for 7, and was 0.54 eV off on average (8% of the insulator's calculated gap), mostly too low. That missed our marks, but beat predicting no change between like cases. Against 36 measured valence offsets at insulators, HSE06 was 0.73 eV off on average (36% of their size), mostly too low. That missed our marks, but beat predicting no change between like cases. HSE06's isotropic hyperfine couplings were a median of 22% from 9 measured ones. That missed our marks, but beat predicting no change between like cases. This stack's HSE06 barrier for electrons from Si₀.₅Ge₀.₅ into amorphous SiO₂, as a mean over its interfaces, is 0.70 eV (23%) under one laboratory's measurement. A 4×4 k-mesh moved r²SCAN's formation energies of seven defects by up to 0.03 eV (about 1%) in a stack on Si that is 12 Å wide, and a Si vacancy's by 0.18 eV (about 5%) in one of 11 Å. The search for forms had one round unless the method says two, and it can miss a lower one, above all in a glass. After one round, a harder search put some charge over 0.1 eV lower in r²SCAN in 18 of 70 random defects, by 0.55 eV on average (19% of those formation energies) and up to 1.3. After two, a third round did so in 8 of 50 others, by 0.47 eV on average (23% of those formation energies) and up to 1.0. A state with fewer than two unpaired electrons had our DFT code's light search for lower electronic states, and its standard one lowered none of 180 such states. In 139 defects, VASP's r²SCAN levels on the same structures differed by 0.02 eV on average (0.8% of the first layer's HSE06 gap). In 73 cases drawn at random, a wider search from another seed found a passivated form over 0.1 eV lower in r²SCAN for 21, by up to 3.44 eV (74% of its binding energy). In 69 cases, VASP's r²SCAN binding energy on the same structures differed by 0.03 eV on average (0.5%).", "notes": ["The lone interstitial: In HSE06's charge +1 it brings the new bonds Si55–H209 and Ge61–H209. In HSE06's charge −1 it brings the new bond Si55–H209.", "Bare: In a separate study of the same states, a cell of twice the area moved HSE06's level 0/−1 by -0.14 eV (19% of the gap) and −1/−2 by -0.12 eV (16% of the gap). So the levels aren't converged to better than that."], "conventions": "Edges, levels and orbitals count from each functional's own valence edge of Si₀.₅Ge₀.₅, where that layer comes nearest to the bare defect, though a lone interstitial inside that layer counts from the edge at its own place. A built-in field makes that edge vary with depth, which moves any energy that changes the charge. A binding energy is what it takes to remove the passivant, and a reaction energy is negative where passivation gives energy off. An energy at an edge or at mid-gap has the Fermi level there in Si₀.₅Ge₀.₅, and each defect in its lowest held charge. Atoms keep their numbers in the clean stack, added ones follow those, and z runs across the layers. Each near atom is at its periodic image nearest the defect, so a bond may cross the cell's edge. An IAO charge is an atom's charge in our DFT code's intrinsic atomic orbitals.", "band_edges_eV": {"HSE06": {"Si₀.₅Ge₀.₅": {"valence": 0.0, "conduction": 0.74}, "amorphous SiO₂": {"valence": -3.99, "conduction": 3.49}}, "HISS": {"Si₀.₅Ge₀.₅": {"valence": 0.0, "conduction": 0.98}, "amorphous SiO₂": {"valence": -4.53, "conduction": 4.02}}, "TASK": {"Si₀.₅Ge₀.₅": {"valence": 0.0, "conduction": 0.72}, "amorphous SiO₂": {"valence": -3.8, "conduction": 4.7}}, "r²SCAN": {"Si₀.₅Ge₀.₅": {"valence": 0.0, "conduction": 0.42}, "amorphous SiO₂": {"valence": -3.37, "conduction": 2.99}}, "G₀W₀ from HSE06, in the bulk crystal, on HSE06's scale, with no like correction to the defect's levels": {"known_error": "G₀W₀'s edges aren't shown to be better than the hybrids'. It has no vertex terms or vibrations, its gap of Si is 1.41 eV, or 26% over the 1.12 measured at room temperature, and a start from r²SCAN made seven crystals' gaps 6 to 15% narrower.", "Si₀.₅Ge₀.₅": {"valence": -0.55, "conduction": 0.43}}}, "binding_energy_eV": {"against 3 free H atoms": {"with both in charge 0": {"HSE06": 7.37, "HISS": 7.89, "r²SCAN": 7.55}, "with both in charge −1": {"HSE06": 7.38, "HISS": 7.7, "r²SCAN": 7.6}, "at the valence edge": {"HSE06": 7.61, "HISS": 8.24, "r²SCAN": 7.56}, "at mid-gap": {"HSE06": 7.38, "HISS": 7.86, "r²SCAN": 7.6}, "at the conduction edge": {"HSE06": 7.33, "HISS": 7.66, "r²SCAN": 7.6}}, "against 3 separate atoms of interstitial H, as found at one place 8.4 Å into the Si₀.₅Ge₀.₅": {"at the valence edge, where HSE06 gives that the charge +1": {"HSE06": 4.8, "r²SCAN": 5.02}, "at mid-gap, where HSE06 gives that the charge −1": {"HSE06": 4.87, "r²SCAN": 4.68}, "at the conduction edge, where HSE06 gives that the charge −1": {"HSE06": 3.71, "r²SCAN": 4.05}}}, "reaction_energy_at_mid-gap_eV": {"exchanging atoms with H₂ molecules": {"HSE06": -0.59, "r²SCAN": -0.6}}, "effect on the gap of Si₀.₅Ge₀.₅": {"bare, it has a deep level in the gap; with the passivant, it has a deep level in the gap": ["HSE06", "HISS", "TASK", "r²SCAN"]}, "lowest_held_charges_as_the_Fermi_level_rises_through_that_gap": {"bare": {"HSE06": ["0", "−1", "−2"], "HISS": ["0", "−1", "−2"], "TASK": ["0", "−1", "−2"], "r²SCAN": ["0", "−1"]}, "passivated": {"HSE06": ["+1", "0", "−1"], "HISS": ["+1", "0", "−1"], "TASK": ["0", "−1"], "r²SCAN": ["+1", "0", "−1"]}}, "charge_transition_levels_eV": {"passivated": {"+1/0": {"HSE06": 0.24, "HISS": 0.34, "TASK": -0.02, "r²SCAN": 0.01}, "0/−1": {"HSE06": 0.29, "HISS": 0.66, "TASK": 0.09, "r²SCAN": 0.09}}}, "agreement_of_the_functionals": {"spread_of_the_binding_energy_at_mid-gap": "0.48 eV, or 7% of HSE06's binding energy", "all_give_the_reaction_with_the_elements_one_sign": true}, "bare_at_mid-gap_in_HSE06": [{"charge": "−1", "net_spin_moment_mu_B": 1, "atoms": [{"atom": "Si104", "bonds_angstrom": {"O196": 1.66, "O144": 1.669, "Si89": 2.468, "Ge103": 2.567}, "bond_angles_degrees": [93.2, 94.2, 101.4, 105.6, 107.4, 149.7], "iao_charge": 0.99, "iao_charge_in_the_clean_stack": 1.02}, {"atom": "Si87", "bonds_angstrom": {"Si78": 2.337, "Ge79": 2.372, "Ge93": 2.453}, "bond_angles_degrees": [99.5, 104.9, 110.2], "iao_charge": -0.1, "iao_charge_in_the_clean_stack": 0.04}, {"atom": "Ge103", "bonds_angstrom": {"Si105": 2.399, "Si125": 2.475, "Si104": 2.567, "Ge95": 2.61}, "bond_angles_degrees": [100.3, 102.6, 104.0, 106.2, 107.3, 132.0], "iao_charge": -0.27, "iao_charge_in_the_clean_stack": -0.24}, {"atom": "Ge88", "bonds_angstrom": {"Si80": 2.402, "Ge75": 2.452, "Ge91": 2.536}, "bond_angles_degrees": [97.4, 100.0, 101.0], "iao_charge": -0.17, "iao_charge_in_the_clean_stack": -0.03}], "distances_across_the_defect_angstrom": {"Si104–Ge103": 2.57, "Si104–Si87": 3.27, "Si87–Ge88": 3.39, "Si104–Ge88": 3.51, "Si87–Ge103": 3.69, "Ge103–Ge88": 3.76}, "new_bonds_angstrom": {"Ge103–Si104": 2.57}, "largest_move_of_a_host_atom_angstrom": {"beyond": 0.52}, "hirshfeld_spins": {"Si87": 0.25, "Ge91": 0.08, "Ge93": 0.07}, "hyperfine_couplings_MHz": [{"atom": "Si87", "isotope": "Si-29", "isotropic": -305.0, "principal_values": [-367.9, -275.4, -271.6]}, {"atom": "Ge88", "isotope": "Ge-73", "isotropic": -170.1, "principal_values": [-183.3, -164.7, -162.5]}, {"atom": "Ge91", "isotope": "Ge-73", "isotropic": -32.1, "principal_values": [-42.5, -27.1, -26.8]}, {"atom": "Si81", "isotope": "Si-29", "isotropic": -2.8, "principal_values": [-17.6, 4.4, 4.7]}], "localised_orbitals": [{"eV": -0.49, "spin": "down", "filling": 1.0, "share_on_the_near_atoms": 0.5, "largest_shares": {"Ge88": 0.15, "Si87": 0.1, "Ge75": 0.04, "Si80": 0.04}}, {"eV": 0.2, "spin": "up", "filling": 1.0, "share_on_the_near_atoms": 0.59, "largest_shares": {"Si87": 0.17, "Ge88": 0.15, "Ge91": 0.08, "Ge93": 0.06}}, {"eV": 0.89, "spin": "down", "filling": 0.0, "share_on_the_near_atoms": 0.63, "largest_shares": {"Si87": 0.2, "Ge91": 0.07, "Ge93": 0.06}}], "included_correction_for_periodic_images_eV": 0.02}], "passivated_in_HSE06": [{"charge": "+1", "net_spin_moment_mu_B": 0, "atoms": [{"atom": "H209", "bonds_angstrom": {"Si87": 1.485}, "iao_charge": -0.11}, {"atom": "H210", "bonds_angstrom": {"Si104": 1.692, "Si89": 1.715}, "bond_angles_degrees": [138.7], "iao_charge": -0.19}, {"atom": "H211", "bonds_angstrom": {"Ge88": 1.531}, "iao_charge": -0.08}, {"atom": "Si104", "bonds_angstrom": {"O196": 1.613, "O144": 1.622, "H210": 1.692, "Ge103": 2.493}, "bond_angles_degrees": [97.0, 98.6, 103.6, 111.6, 119.3, 125.0], "iao_charge": 1.25, "iao_charge_in_the_clean_stack": 1.02}, {"atom": "Si87", "bonds_angstrom": {"H209": 1.485, "Si78": 2.332, "Ge79": 2.356, "Ge93": 2.39}, "bond_angles_degrees": [104.7, 105.5, 106.1, 106.6, 114.0, 118.9], "iao_charge_in_the_clean_stack": 0.04}, {"atom": "Ge103", "bonds_angstrom": {"Si105": 2.395, "Si125": 2.466, "Si104": 2.493, "Ge95": 2.599}, "bond_angles_degrees": [98.6, 102.4, 104.9, 106.6, 110.3, 131.1], "iao_charge": -0.28, "iao_charge_in_the_clean_stack": -0.24}, {"atom": "Ge88", "bonds_angstrom": {"H211": 1.531, "Si80": 2.364, "Ge91": 2.409, "Ge75": 2.422}, "bond_angles_degrees": [105.2, 105.7, 107.0, 111.3, 113.6, 114.0], "iao_charge": 0.06, "iao_charge_in_the_clean_stack": -0.03}, {"atom": "Si89", "bonds_angstrom": {"O107": 1.604, "H210": 1.715, "Si83": 2.308, "Ge86": 2.353}, "bond_angles_degrees": [100.6, 106.2, 107.0, 112.0, 113.7, 115.8], "iao_charge": 0.81, "iao_charge_in_the_clean_stack": 0.49}], "distances_across_the_defect_angstrom": {"Si104–Ge103": 2.49, "Si104–Si87": 3.67, "Si104–Ge88": 4.11, "Si87–Ge103": 4.11, "Si87–Ge88": 4.22, "Ge103–Ge88": 4.32}, "new_bonds_angstrom": {"Si87–H209": 1.49, "Ge88–H211": 1.53, "Si89–H210": 1.71, "Ge103–Si104": 2.49, "Si104–H210": 1.69}, "broken_bonds_angstrom": {"Si89–Si104": 3.19}, "largest_move_of_a_host_atom_angstrom": {"within 5 Å": 0.98, "beyond": 0.57}, "localised_orbitals": [{"eV": 0.47, "spin": "both", "filling": 0.0, "share_on_the_near_atoms": 0.7, "largest_shares": {"Si89": 0.15, "H210": 0.13, "Si104": 0.12, "Ge103": 0.09}}], "included_correction_for_periodic_images_eV": 0.04}, {"charge": "0", "net_spin_moment_mu_B": 1, "atoms": [{"atom": "H209", "bonds_angstrom": {"Si104": 1.485}}, {"atom": "H210", "bonds_angstrom": {"Si87": 1.473}, "iao_charge": -0.09}, {"atom": "H211", "bonds_angstrom": {"Ge88": 1.527}, "iao_charge": -0.06}, {"atom": "Si104", "bonds_angstrom": {"H209": 1.485, "O196": 1.631, "O144": 1.642, "Si89": 2.38}, "bond_angles_degrees": [103.5, 104.3, 106.6, 110.5, 115.4, 116.3], "iao_charge": 1.12, "iao_charge_in_the_clean_stack": 1.02}, {"atom": "Si87", "bonds_angstrom": {"H210": 1.473, "Si78": 2.324, "Ge79": 2.347, "Ge93": 2.389}, "bond_angles_degrees": [101.8, 104.5, 107.1, 110.2, 115.1, 116.6], "iao_charge": 0.13, "iao_charge_in_the_clean_stack": 0.04}, {"atom": "Ge103", "bonds_angstrom": {"Si105": 2.372, "Si125": 2.422, "Ge95": 2.501}, "bond_angles_degrees": [105.9, 110.6, 117.8], "iao_charge": -0.23, "iao_charge_in_the_clean_stack": -0.24}, {"atom": "Ge88", "bonds_angstrom": {"H211": 1.527, "Si80": 2.368, "Ge91": 2.404, "Ge75": 2.417}, "bond_angles_degrees": [104.1, 105.1, 108.4, 111.7, 113.0, 114.6], "iao_charge": 0.06, "iao_charge_in_the_clean_stack": -0.03}], "distances_across_the_defect_angstrom": {"Si104–Ge103": 3.53, "Si104–Si87": 3.85, "Si87–Ge88": 4.18, "Si104–Ge88": 4.18, "Si87–Ge103": 4.25, "Ge103–Ge88": 4.39}, "new_bonds_angstrom": {"Si87–H210": 1.47, "Ge88–H211": 1.53, "Si104–H209": 1.48}, "largest_move_of_a_host_atom_angstrom": {"within 5 Å": 0.25, "beyond": 0.17}, "hirshfeld_spins": {"Ge103": 0.5}, "hyperfine_couplings_MHz": [{"atom": "Ge103", "isotope": "Ge-73", "isotropic": -148.2, "principal_values": [-204.7, -120.3, -119.4]}, {"atom": "Si104", "isotope": "Si-29", "isotropic": -86.3, "principal_values": [-108.3, -76.0, -74.8]}, {"atom": "Si98", "isotope": "Si-29", "isotropic": -31.0, "principal_values": [-41.7, -26.0, -25.3]}, {"atom": "Si125", "isotope": "Si-29", "isotropic": -32.1, "principal_values": [-39.1, -29.3, -28.0]}], "localised_orbitals": [{"eV": -0.43, "spin": "up", "filling": 1.0, "share_on_the_near_atoms": 0.57, "largest_shares": {"Ge103": 0.29, "H209": 0.08, "Ge95": 0.05, "Si98": 0.04}}, {"eV": 1.02, "spin": "down", "filling": 0.0, "share_on_the_near_atoms": 0.64, "largest_shares": {"H209": 0.09, "Ge95": 0.06}}], "included_correction_for_periodic_images_eV": 0.0}, {"charge": "−1", "net_spin_moment_mu_B": 0, "atoms": [{"atom": "H209", "bonds_angstrom": {"Si89": 1.468}, "iao_charge": -0.13}, {"atom": "H210", "bonds_angstrom": {"Si104": 1.46}}, {"atom": "H211", "bonds_angstrom": {"Si87": 1.481}, "iao_charge": -0.08}, {"atom": "Si104", "bonds_angstrom": {"H210": 1.46, "O196": 1.641, "O144": 1.65, "Ge103": 2.42}, "bond_angles_degrees": [103.0, 106.5, 107.2, 108.3, 111.4, 120.3], "iao_charge": 1.16, "iao_charge_in_the_clean_stack": 1.02}, {"atom": "Si87", "bonds_angstrom": {"H211": 1.481, "Si78": 2.34, "Ge79": 2.343, "Ge93": 2.397}, "bond_angles_degrees": [98.7, 105.8, 108.3, 109.5, 115.7, 117.1], "iao_charge": 0.12, "iao_charge_in_the_clean_stack": 0.04}, {"atom": "Ge103", "bonds_angstrom": {"Si105": 2.356, "Si104": 2.42, "Si125": 2.43, "Ge95": 2.554}, "bond_angles_degrees": [99.5, 103.4, 107.2, 107.2, 110.9, 127.0], "iao_charge": -0.34, "iao_charge_in_the_clean_stack": -0.24}, {"atom": "Ge88", "bonds_angstrom": {"Si80": 2.406, "Ge91": 2.469, "Ge75": 2.473}, "bond_angles_degrees": [93.7, 99.8, 100.4], "iao_charge": -0.24, "iao_charge_in_the_clean_stack": -0.03}, {"atom": "Si89", "bonds_angstrom": {"H209": 1.468, "O107": 1.636, "Si83": 2.287, "Ge86": 2.363}, "bond_angles_degrees": [101.6, 102.5, 109.2, 109.7, 112.5, 120.1], "iao_charge_in_the_clean_stack": 0.49}], "distances_across_the_defect_angstrom": {"Si104–Ge103": 2.42, "Si104–Si87": 3.65, "Si104–Ge88": 3.66, "Si87–Ge88": 3.81, "Ge103–Ge88": 3.96, "Si87–Ge103": 4.15}, "new_bonds_angstrom": {"Si87–H211": 1.48, "Si89–H209": 1.47, "Ge103–Si104": 2.42, "Si104–H210": 1.46}, "broken_bonds_angstrom": {"Si89–Si104": 3.6}, "largest_move_of_a_host_atom_angstrom": {"within 5 Å": 1.11, "beyond": 0.23}, "localised_orbitals": [{"eV": 0.04, "spin": "both", "filling": 1.0, "share_on_the_near_atoms": 0.38, "largest_shares": {"Ge88": 0.22, "Ge91": 0.08, "Si81": 0.05, "Si80": 0.05}}], "included_correction_for_periodic_images_eV": 0.01, "near_atoms_angstrom": {"H211": [-0.73, -0.72], "H210": [0.73, 0.83, 0.38], "Si104": [0.25, 0.89, 1.76], "Ge88": [1.16, -1.32, -1.01], "Si87": [-1.51, 1.36, -1.41], "Ge103": [-1.33, -0.92, 2.05], "H209": [2.34, 1.73, 0.98], "O196": [1.44, 0.52, 2.82], "O144": [-0.2, 2.45, 2.07], "Ge95": [-2.32, -2.4, 0.22], "Ge75": [2.61, -0.22, -2.69], "Si89": [2.82, 2.51, -0.17], "Si78": [-0.06, 2.56, -2.8], "Ge93": [-2.76, 2.62, 0.2], "Si80": [-2.81, -2.61], "Ge79": [-2.77, -0.01, -2.84], "Ge91": [2.79, -2.87, 0.03], "Si101": [3.72, 1.49], "Si131": [2.27, -0.69, 3.51], "Ge86": [1.31, 3.84, -1.41], "O191": [1.29, -1.99, 3.64], "Si105": [-3.11, 0.27, 3.03], "Si85": [-1.19, -4.08, -1.16], "Si125": [-0.32, -2.27, 3.8], "Ge71": [-1.25, -1.47, -4.04], "Si83": [4.11, 1.18, -1.51], "O107": [3.76, 3.64, 0.53]}}], "hydrogen's_vibrations_in_r²SCAN": {"charge": "−1", "stretches_with_only_that_bond's_atoms_moving_per_cm": [{"bond": "Si87–H211", "length_angstrom": 1.479, "with_H": {"harmonic": 2194, "anharmonic_fundamental": 2099}, "with_D": {"harmonic": 1578, "anharmonic_fundamental": 1530}}], "harmonic_modes_of_its_H_with_all_other_atoms_held_per_cm": [565, 572, 610, 731, 779, 1006, 2160, 2257, 2282], "their_zero_point_energy_eV": {"D": 0.481}}, "higher_forms_with_the_passivant": {"charge +1": {"r²SCAN": [{"eV_higher": 0.24, "net_spin_moment_mu_B": 0, "new_bonds_angstrom": {"Si87–H209": 1.48, "Ge88–H211": 1.52, "Ge103–H210": 1.77, "Si104–H210": 1.68}}, {"eV_higher": 0.32, "net_spin_moment_mu_B": 0, "new_bonds_angstrom": {"Si87–H210": 1.5, "Ge103–H211": 1.51, "Si104–H209": 1.47}}, {"eV_higher": 0.88, "net_spin_moment_mu_B": 0, "new_bonds_angstrom": {"Si87–H209": 1.48, "Ge88–H211": 1.54, "Ge103–Si104": 2.62, "Ge103–H210": 1.67, "Si105–H210": 1.58}, "broken_bonds_angstrom": {"Ge103–Si105": 3.22}}, {"eV_higher": 1.47, "net_spin_moment_mu_B": 0, "new_bonds_angstrom": {"Si80–H211": 1.59, "Si87–H209": 1.49, "Ge88–H211": 1.74, "Ge103–H210": 1.67, "Si104–H210": 1.79}, "broken_bonds_angstrom": {"Si80–Ge88": 3.28}}]}, "charge 0": {"HSE06": [{"eV_higher": 0.08, "net_spin_moment_mu_B": 1, "new_bonds_angstrom": {"Si87–H209": 1.48, "Ge88–H211": 1.53, "Ge103–Si104": 2.47, "Si104–H210": 1.56}, "broken_bonds_angstrom": {"Si89–Si104": 3.27}}], "r²SCAN": [{"eV_higher": 0.03, "net_spin_moment_mu_B": 1, "new_bonds_angstrom": {"Si87–H211": 1.49, "Ge103–H210": 1.51, "Si104–H209": 1.47}}, {"eV_higher": 0.07, "net_spin_moment_mu_B": 1, "new_bonds_angstrom": {"Si87–H209": 1.48, "Ge88–H211": 1.53, "Ge103–Si104": 2.48, "Si104–H210": 1.59}, "broken_bonds_angstrom": {"Si89–Si104": 3.24}}, {"eV_higher": 1.05, "net_spin_moment_mu_B": 1, "new_bonds_angstrom": {"Si87–H209": 1.48, "Ge88–H211": 1.52, "Ge103–Si104": 2.59, "Si105–H210": 1.51}, "broken_bonds_angstrom": {"Ge103–Si105": 3.45}}, {"eV_higher": 1.32, "net_spin_moment_mu_B": 1, "new_bonds_angstrom": {"Si80–H211": 1.59, "Si87–H209": 1.48, "Ge88–H211": 1.71, "Si104–H210": 1.49}, "broken_bonds_angstrom": {"Si80–Ge88": 3.21}}]}, "charge −1": {"r²SCAN": [{"eV_higher": 0.04, "net_spin_moment_mu_B": 0, "new_bonds_angstrom": {"Si87–H211": 1.48, "Ge103–H210": 1.51, "Si104–H209": 1.46}}, {"eV_higher": 0.25, "net_spin_moment_mu_B": 0, "new_bonds_angstrom": {"Si87–H211": 1.47, "Ge88–H209": 1.52, "Si104–H210": 1.45}}, {"eV_higher": 0.64, "net_spin_moment_mu_B": 0, "new_bonds_angstrom": {"Si87–H209": 1.48, "Ge88–H211": 1.53, "Ge103–Si104": 2.47, "Si104–H210": 1.54}, "broken_bonds_angstrom": {"Si89–Si104": 3.25}}, {"eV_higher": 1.35, "net_spin_moment_mu_B": 0, "new_bonds_angstrom": {"Si87–H209": 1.48, "Ge88–H211": 1.52, "Ge103–Si104": 2.63, "Si105–H210": 1.47}, "broken_bonds_angstrom": {"Ge103–Si105": 3.88}}, {"eV_higher": 1.57, "net_spin_moment_mu_B": 0, "new_bonds_angstrom": {"Si80–H211": 1.57, "Si87–H209": 1.48, "Ge88–H211": 1.73, "Si104–H210": 1.46}, "broken_bonds_angstrom": {"Si80–Ge88": 3.26}}]}}, "run_times": ["r²SCAN relaxation in our DFT code, 27 runs (208 to 209 atoms): 57 to 753 s each on 16 vCPUs (AMD EPYC, AMD EPYC 9755, Intel Xeon).", "search of the defect's forms with the learned potential PET-MAD, 6 runs (207 to 210 atoms): 194 to 310 s each on 16 vCPUs (AMD EPYC, Intel Xeon).", "r²SCAN single point with a search for lower states in our DFT code, 4 runs (208 to 209 atoms): 113 to 232 s each on 16 vCPUs (AMD EPYC, AMD EPYC 9755, AMD EPYC 9R45).", "r²SCAN rough single points on the proposed forms in our DFT code, 20 runs (207 to 210 atoms): 68 to 283 s each on 16 vCPUs (AMD EPYC, AMD EPYC 9755, AMD EPYC 9R45, Intel Xeon, Intel Xeon 6975P-C, Intel Xeon Platinum 8488C).", "r²SCAN relaxation in our DFT code, 82 runs (207 to 210 atoms): 11 to 35 s each on one H100.", "relaxations with a learned potential, and not DFT, 18 runs (207 to 210 atoms): 3 to 29 s each on one shared H100.", "r²SCAN single point with a search for lower states in our DFT code, 9 runs (207 to 210 atoms): 11 to 19 s each on one H100.", "HSE06 relaxation in our DFT code, 5 runs (208 to 209 atoms): 292 to 1,694 s each on 16 vCPUs (AMD EPYC, AMD EPYC 9755, Intel Xeon).", "HSE06 single point with a search for lower states in our DFT code (208 atoms): 31 s on one H200.", "HSE06 relaxation in our DFT code, 11 runs (207 to 210 atoms): 15 to 30 s each on one H100.", "HSE06 single point with a search for lower states in our DFT code, 6 runs (207 to 210 atoms): 33 to 42 s each on one H100.", "HISS single point with a search for lower states in our DFT code, 7 runs (207 to 210 atoms): 47 to 64 s each on one H100.", "TASK single point with a search for lower states in our DFT code, 6 runs (207 to 210 atoms): 11 to 15 s each on one H100.", "TASK single point with a search for lower states in our DFT code (208 atoms): 99 s on 16 vCPUs (AMD EPYC).", "r²SCAN displacements of hydrogen in our DFT code (210 atoms): 1,755 s on 16 vCPUs (Intel Xeon Platinum 8259CL).", "HSE06 single point with a search for lower states in our DFT code, 3 runs (209 atoms): 529 to 1,059 s each on 32 vCPUs (AMD EPYC, Intel Xeon)."]}